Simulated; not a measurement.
{"formula": "Cs2Ti(IO3)6", "space_group": "R-3", "property": "refractive index and optical absorption", "method": {"name": "r²SCAN by independent particles, moved to HSE06's gap, without excitons, local fields, phonons or spin–orbit coupling", "program": "dft", "known_error": "In our tests on 54 crystals with direct gaps over 1.2 eV, it missed the refractive index measured below the gap by 3% on average, while Abbe numbers were about a quarter too high, and absorption near the edge was often only half the measured."}, "notes": ["If p, d or f levels of I form a band edge, spin–orbit coupling mixes them, which can brighten a weak or forbidden transition, though not one that parity forbids.", "The onsets share the error of HSE06's gap. In our tests on 35 oxides of early transition metals to which it gave over 4 eV, HSE06's gap was always wider than the measured one, mostly an edge of absorption, by 1.0 eV on average.", "The remaining notes are on the crystal's structure and ground state.", "In a wide-gap oxide of Ti, V, Nb, Ta, Mo or W, the gap in r²SCAN is typically 0 to 15% below the measured edge of absorption, by our tests."], "values": {"refractive_index_at_long_wavelengths": 1.99, "electronic_permittivity": 3.95, "refractive_index_at_589_nm": 2.05, "refractive_index_at_589_nm_by_polarisation": {"across c": 2.03, "along c": 2.09}, "birefringence_at_long_wavelengths": 0.062, "birefringence_at_589_nm": 0.059, "abbe_number": 22, "onset_of_direct_absorption_at_1_per_μm_eV": 4.19, "onset_above_band_gap_eV": 0.14, "onset_of_direct_absorption_at_10_per_μm_eV": 4.25, "direct_absorption_at_589_nm_per_μm": 0, "efficiency_of_an_ideal_solar_cell_0.5_μm_thick_by_direct_absorption_percent": 0.0}, "structure": {"cell": {"a": 11.715, "c": 11.699}, "sites": [["Cs", "6c", 0, 0, 0.3364], ["Ti", "3a", 0, 0, 0], ["I", "18f", 0.0244, 0.4061, 0.7741], ["O", "18f", 0.0359, 0.5736, 0.3623], ["O", "18f", 0.0468, 0.1492, 0.1016], ["O", "18f", 0.0554, 0.535, 0.1311]], "relaxed_in": "r²SCAN", "starting_structure": "a measured one from the Crystallography Open Database"}, "ground_state": {"method": "r²SCAN", "program": "dft", "energy_above_hull_meV_per_atom": 0, "magnetic_order": "none"}, "notes_on_the_results": {"notes": ["Every transition is moved up by 1.03 eV, which makes the least direct gap 4.19 eV, as in HSE06. The band gap in HSE06 is 4.05 eV, and without phonons nothing is absorbed between the two.", "The transition across r²SCAN's least direct gap, at Γ, is weak: its Kane energy 2|p|²/m is 0.03 eV, as a mean over polarisations (0.00 across c and 0.10 along c). The first transition at that point whose mean Kane energy is 1 eV or more lies 1.33 eV higher. But absorption is strong just above that gap, so the transition across the least direct gap doesn't describe the edge.", "Up to 11 eV, the mean ε₂, smoothed by 0.1 eV, has peaks of 5.1 at 6.0 eV and 2.9 at 9.7 eV."]}, "run_times": {"this_property": ["HSE06 single point with band energies (27 atoms, 3×3×3 k-mesh, bands at 3 k-points): 74 s on 16 vCPUs (Intel Xeon).", "r²SCAN single point with independent-particle optics (27 atoms, 54 k-points, 218 bands, k·p interpolation between the k-points): 98 s on 4 vCPUs (AMD EPYC).", "r²SCAN single point with independent-particle optics (27 atoms, 54 k-points, 1 k-point for the optics, 51 empty bands): 17 s on 16 vCPUs (AMD EPYC).", "Together these used 31 vCPU-minutes."]}}